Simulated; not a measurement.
{"formula": "Sr3MnNb2O9", "space_group": "P-3m1", "property": "a calculation that gave no result", "of": {"calculation": "the vibrations' shifts with pressure"}, "method": {"name": "the vibrations' shifts with pressure, for the crystal as relaxed in r²SCAN+U (U = 1.7 eV on Mn)", "program": "dft"}, "notes": ["The remaining notes are on the crystal's structure and ground state.", "In our tests on oxides of divalent Mn or Ni, the gap in r²SCAN with a U was mostly too narrow, by up to 1.8 eV.", "r²SCAN+U can choose the wrong magnetic order, or give one to a crystal that really has none."], "structure": {"cell": {"a": 5.717, "c": 7.043}, "sites": [["Sr", "1a", 0, 0, 0], ["Sr", "2d", "1/3", "2/3", 0.3314], ["Mn", "1b", 0, 0, 0.5], ["Nb", "2d", "1/3", "2/3", 0.8235], ["O", "3e", 0.5, 0, 0], ["O", "6i", 0.1712, 0.8288, 0.6776]], "relaxed_in": "r²SCAN+U (U = 1.7 eV on Mn)", "starting_structure": "a calculated one from the Open Quantum Materials Database"}, "ground_state": {"method": "r²SCAN+U", "program": "dft", "energy_above_hull_meV_per_atom": 7, "magnetic_order": "antiferromagnetic"}, "notes_on_the_results": {"notes": ["No shifts with pressure are given, since the cell has a strain that costs next to nothing.", "The remaining notes are on the crystal's structure and ground state.", "The crystal lies 7 meV per atom above another structure of this formula, one from our own calculations in space group P321."]}, "run_times": {"this_calculation": ["r²SCAN+U relaxation in a fixed cell, 5 runs (30 atoms, 96 k-points, spin-polarised): from 47 s (3 steps) to 1.7 min (7 steps) on 16 vCPUs (AMD EPYC), summing to 6.4 min."]}}